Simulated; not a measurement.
{"material": "amorphous B₆₅N₃₅ at 2.160 g/cm³", "family": "covalent amorphous films", "design": {"base": "B", "second": "N", "second_percent": 35, "third": null, "third_percent": 0, "fourth": null, "fourth_percent": 0, "packing": 67}, "nominal_atomic_percent": {"B": 65.0, "N": 35.0}, "method": "One cell of this glass, which learned potentials quenched from the melt and DFT then relaxed. One cell's values scatter about the glass's. Springs hindered gas molecules from forming while it was hot, and where there is Si they also hinder any O from bonding to C or H. The density is an input. So fast a quench leaves far more dangling bonds than a real film has, and the composition may really crystallise or unmix. VASP then calculated the cells in r²SCAN+rVV10 at one k-point, without spin. A cell counts as relaxed if no force is over 0.15 eV/Å. A learned potential proposes how the ions follow a strain or a field, and directions in which it slides are pinned. That can leave one cell's modulus a fifth too high. The moduli are Voigt's averages, an upper bound. Neighbours are counted within 0.4 Å of the sum of their covalent radii but not across four-membered rings, and their means are over the atoms other than hydrogen. The mean bond length averages each kind of bond's median, and leaves out bonds to hydrogen. The formation energy is from the elements' crystals and molecules, whose runs had their own cutoff and k-meshes, with no correction. The electrons' responses are plain r²SCAN's. The spectrum is of independent electrons on a finer mesh, with the empty bands raised by HSE06's shift. The index is at 633 nm, from ε∞ in a finite field, with that spectrum's dispersion. A defect's absorption can pull a cell's index below √ε∞.", "check_against_measurements": {"summary": "Against measurements on deposited films, at their measured densities, this method's mean error, and its root-mean-square error in a change, were: Young's modulus 15% high and 31% (9 cases, and 4 with no value); index 31% high and 76% (10 cases, and 7 with no value); dielectric constant κ 4% low and 23% (13 cases, and 1 with no value). Over amorphous materials of all sorts, they were 1% high and 2% for 50 bond lengths, and 1% high and 13% for 53 coordination numbers. The index did no better than predicting no change. No formation energy or thermal conductivity was compared.", "properties": {"Young's modulus": {"bar": "missed, with an error in a change of 31%, against a bar of 22% and 143% for predicting no change", "least_change_taken_as_resolved": "37%"}, "dielectric constant κ": {"bar": "missed, with an error in a change of 23%, against a bar of 15% and 40% for predicting no change", "least_change_taken_as_resolved": "27%"}, "mean bond length": {"bar": "missed, with an error in a change of 2.7% among films, against a bar of 2% and 22% for predicting no change", "least_change_taken_as_resolved": "4%"}, "mean coordination number": {"bar": "missed, with an error in a change of 13% (15% among films), against a bar of 10% and 69% for predicting no change", "least_change_taken_as_resolved": "17%"}}, "failed": {"refractive index": "an error in a change of 76%, against a bar of 3.5% and 18% for predicting no change"}}, "atoms_in_the_cell": {"B": 65, "N": 35}, "density_g_per_cm3": 2.16, "youngs_modulus_gpa": 194.36, "mean_coordination": 3.82, "mean_bond_length_angstrom": 1.605, "formation_energy_ev_per_atom": -0.507, "pressure_gpa": -3.697, "static_dielectric_constant": 11.298, "refractive_index": 2.856, "bulk_modulus_gpa": 120.255, "shear_modulus_gpa": 78.968, "electronic_dielectric_constant": 7.906, "hse06_gap_between_levels_at_gamma_ev": 1.248, "failures": [], "structure_from_the_learned_potential": {"cubic_cell_side_angstrom": 9.716, "positions_angstrom": {"B": [[0.819, 6.501, 2.589], [4.39, 9.638, 1.447], [6.908, 6.415, 4.891], [3.012, 9.652, 7.788], [6.481, 7.788, 3.692], [0.827, 5.352, 1.098], [8.994, 1.903, 6.525], [2.425, 3.022, 7.118], [8.495, 3.517, 6.206], [2.229, 7.327, 8.11], [6.349, 3.646, 7.708], [6.939, 1.1, 7.288], [7.029, 4.296, 3.337], [2.548, 4.788, 0.333], [7.181, 5.794, 6.916], [8.392, 8.201, 3.887], [4.641, 1.851, 7.577], [4.956, 5.968, 0.51], [5.874, 5.262, 2.122], [0.017, 5.232, 4.217], [5.256, 4.586, 9.058], [7.252, 8.267, 6.381], [3.681, 3.992, 9.013], [8.687, 0.273, 8.576], [2.399, 9.629, 3.114], [7.552, 4.323, 1.49], [5.077, 9.43, 6.35], [8.056, 5.417, 4.231], [8.427, 3.784, 4.446], [0.043, 3.496, 3.324], [1.498, 3.762, 1.273], [4.641, 4.32, 7.556], [0.506, 6.838, 0.385], [3.91, 1.882, 2.887], [9.372, 4.016, 1.557], [7.067, 6.096, 3.073], [8.136, 3.12, 2.69], [0.361, 4.169, 6.46], [5.554, 3.552, 3.726], [7.711, 7.536, 2.457], [5.229, 7.614, 0.377], [1.703, 3.181, 2.892], [8.929, 6.605, 3.246], [8.525, 1.078, 1.325], [6.692, 9.563, 0.475], [1.915, 4.93, 8.27], [1.626, 6.18, 6.024], [1.775, 8.084, 2.366], [1.143, 9.07, 8.829], [0.49, 9.512, 2.549], [0.654, 2.377, 1.858], [1.012, 4.78, 2.7], [4.242, 6.028, 2.303], [8.692, 7.634, 8.352], [5.073, 4.791, 5.983], [2.483, 7.194, 3.728], [7.744, 7.554, 0.784], [3.223, 7.967, 5.958], [2.771, 7.693, 0.935], [6.216, 1.592, 2.143], [4.862, 7.782, 4.134], [0.41, 0.245, 4.715], [6.218, 4.565, 0.607], [3.416, 3.176, 4.75], [1.636, 1.583, 5.273]], "N": [[0.72, 5.204, 5.531], [7.498, 4.324, 7.157], [1.669, 7.677, 9.47], [2.951, 8.24, 7.35], [8.829, 7.083, 9.698], [6.518, 9.534, 6.677], [6.045, 5.873, 5.959], [3.922, 6.904, 3.406], [9.318, 9.288, 3.773], [1.865, 6.117, 7.49], [7.637, 1.832, 2.185], [6.521, 8.165, 0.166], [7.759, 7.172, 7.313], [5.715, 0.533, 1.278], [1.329, 3.814, 7.546], [4.676, 3.92, 4.856], [2.525, 2.603, 5.732], [3.505, 0.552, 2.418], [7.396, 7.858, 4.997], [8.001, 0.4, 0.191], [9.519, 8.852, 8.234], [0.24, 0.982, 1.691], [2.008, 0.423, 8.618], [4.446, 8.48, 5.383], [3.424, 5.932, 1.037], [5.285, 2.313, 2.971], [4.197, 0.569, 7.167], [8.339, 1.254, 7.619], [2.997, 2.833, 3.413], [3.676, 2.97, 7.896], [6.035, 2.188, 7.558], [1.808, 0.476, 4.305], [0.32, 1.223, 5.778], [2.283, 7.158, 5.206], [4.084, 8.418, 0.744]]}}, "structure_relaxed_by_dft": {"cubic_cell_side_angstrom": 9.716, "positions_angstrom": {"B": [[0.899, 6.435, 2.756], [4.371, 9.637, 1.414], [6.908, 6.426, 4.891], [3.024, 9.655, 7.815], [6.468, 7.74, 3.71], [0.841, 5.335, 1.095], [9.031, 1.967, 6.396], [2.414, 3.009, 7.15], [8.434, 3.732, 6.197], [2.241, 7.318, 8.132], [6.374, 3.634, 7.719], [6.936, 1.138, 7.211], [7.046, 4.313, 3.213], [2.566, 4.761, 0.318], [7.142, 5.868, 6.982], [8.326, 8.299, 3.865], [4.645, 1.864, 7.587], [4.958, 5.973, 0.598], [5.731, 5.191, 2.282], [0.161, 5.266, 4.156], [5.284, 4.474, 9.083], [7.252, 8.299, 6.392], [3.724, 3.837, 9.15], [8.702, 0.364, 8.489], [2.464, 9.537, 3.175], [7.632, 4.198, 1.399], [5.069, 9.441, 6.366], [8.097, 5.355, 4.289], [8.315, 3.693, 4.407], [0.028, 3.458, 3.325], [1.55, 3.733, 1.307], [4.646, 4.311, 7.582], [0.488, 6.752, 0.273], [3.901, 1.853, 2.892], [9.417, 3.914, 1.521], [6.981, 6.088, 3.166], [8.133, 3.09, 2.667], [0.38, 4.168, 6.465], [5.495, 3.623, 3.591], [7.724, 7.471, 2.494], [5.257, 7.608, 0.425], [1.7, 3.094, 2.901], [8.965, 6.564, 3.225], [8.493, 1.095, 1.228], [6.663, 9.601, 0.397], [1.857, 4.929, 8.315], [1.67, 6.165, 6.043], [1.748, 8.106, 2.378], [1.122, 9.065, 8.839], [0.48, 9.426, 2.462], [0.633, 2.311, 1.852], [1.021, 4.72, 2.694], [4.191, 5.975, 2.423], [8.671, 7.681, 8.356], [5.086, 4.797, 5.969], [2.469, 7.248, 3.775], [7.763, 7.524, 0.792], [3.23, 7.983, 5.998], [2.775, 7.637, 0.983], [6.157, 1.627, 2.044], [4.855, 7.801, 4.163], [0.428, 0.288, 4.654], [6.159, 4.631, 0.696], [3.457, 3.169, 4.779], [1.715, 1.579, 5.256]], "N": [[0.808, 5.158, 5.499], [7.485, 4.382, 7.224], [1.624, 7.665, 9.456], [2.989, 8.231, 7.393], [8.825, 7.059, 9.667], [6.515, 9.555, 6.678], [6.046, 5.906, 5.973], [3.898, 6.922, 3.462], [9.315, 9.297, 3.74], [1.877, 6.101, 7.51], [7.59, 1.873, 2.078], [6.551, 8.183, 0.201], [7.729, 7.22, 7.336], [5.668, 0.577, 1.177], [1.3, 3.78, 7.583], [4.712, 3.933, 4.839], [2.577, 2.596, 5.771], [3.513, 0.52, 2.436], [7.443, 7.875, 5.004], [7.955, 0.506, 0.052], [9.491, 8.904, 8.216], [0.186, 0.945, 1.65], [1.992, 0.417, 8.61], [4.435, 8.523, 5.392], [3.428, 5.962, 1.047], [5.258, 2.332, 2.909], [4.205, 0.584, 7.2], [8.354, 1.359, 7.478], [2.984, 2.787, 3.463], [3.683, 2.985, 7.929], [6.035, 2.215, 7.514], [1.85, 0.422, 4.338], [0.341, 1.329, 5.664], [2.269, 7.197, 5.256], [4.077, 8.397, 0.751]]}}, "run_times": ["melt and quenches on learned NEPs in LAMMPS, and an anneal on PET-MAD-S 1.6, 6 runs (100 atoms): 5,308 to 5,864 s each on 4 vCPUs (AMD EPYC).", "r²SCAN+rVV10 relaxation in VASP, 6 runs (100 atoms): 363 to 1,090 s each on 16 vCPUs (AMD EPYC, Intel Xeon).", "r²SCAN response to a field in VASP, 3 runs (100 atoms): 534 to 1,160 s each on 16 vCPUs (AMD EPYC, Intel Xeon).", "r²SCAN+rVV10 force constants in VASP, 3 runs (100 atoms): 523 to 640 s each on 16 vCPUs (AMD EPYC, Intel Xeon).", "r²SCAN+rVV10 elastic constants in VASP, 5 runs (100 atoms): 536 to 1,099 s each on 16 vCPUs (AMD EPYC, Intel Xeon).", "HSE06 levels in VASP, 4 runs (100 atoms): 38 to 83 s each on 16 vCPUs (AMD EPYC, Intel Xeon).", "r²SCAN optical spectrum in VASP, 4 runs (100 atoms): 157 to 390 s each on 16 vCPUs (AMD EPYC, Intel Xeon).", "r²SCAN+rVV10 elastic constants in VASP, with no result: 197 s on 16 vCPUs (Intel Xeon).", "r²SCAN response to a field in VASP, with no result: 4,477 s on 16 vCPUs (AMD EPYC)."]}